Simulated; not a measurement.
{"formula": "K2TlCuBr4", "space_group": "Cmcm", "property": "electric field gradients and quadrupole couplings", "method": {"name": "r²SCAN+rVV10", "program": "dft", "known_error": "In our tests on 74 crystals, 83 quadrupole couplings of various elements lay typically 10% from the measured ones, and within 25% four times in five, though small ones can be far off."}, "notes": ["The gradients are for atoms at rest. Vzz is the tensor's principal value of largest size. A coupling is the size of eQVzz/h, for the isotope's tabulated quadrupole moment Q (Stone, IAEA, INDC(NDS)-0833, 2021). A site's number counts its element's sites in the structure's order.", "Spin–orbit coupling is left out, which can move the gradients at and beside Tl. In our tests it moved some heavy elements' by next to nothing, and Bi's in Bi₂Se₃ by over half.", "We haven't compared a gradient at Tl with measurement, so the known error doesn't cover it.", "The remaining notes are on the crystal's structure and ground state.", "r²SCAN binds monovalent Cu in halides too weakly against divalent Cu and the metal, by 0.3 to 0.5 eV for each Cu atom in our tests against measurement. So it makes the real CuCl, CuBr and CuI unstable, and halides with less Cu too stable.", "r²SCAN+rVV10 puts Cu's and Ag's filled d levels too high, so such a compound's gap is typically 1 to 2 eV too narrow, and can close.", "With spin–orbit coupling a gap in r²SCAN+rVV10 is usually too narrow, so it needn't be nearer the real one than the gap without."], "caution": "Some of these results are doubtful; see the notes after them.", "values": {"sites": {"K": {"Vzz_1e21_V_per_m2": 1.09, "asymmetry": 0.79, "isotope": "39K", "quadrupole_coupling_size_MHz": 1.59, "highest_NQR_line_MHz": 0.872}, "Tl": {"Vzz_1e21_V_per_m2": -2.75, "asymmetry": 0.79}, "Cu": {"Vzz_1e21_V_per_m2": -0.99, "asymmetry": 0.2, "Vzz_axis": "along c", "isotope": "63Cu", "quadrupole_coupling_size_MHz": 5.28, "highest_NQR_line_MHz": 2.66}, "Br1": {"Vzz_1e21_V_per_m2": -2.73, "asymmetry": 0.88, "isotope": "79Br", "quadrupole_coupling_size_MHz": 20.4, "highest_NQR_line_MHz": 11.4}, "Br2": {"Vzz_1e21_V_per_m2": 18.5, "asymmetry": 0.73, "isotope": "79Br", "quadrupole_coupling_size_MHz": 138, "highest_NQR_line_MHz": 75.0}, "Br3": {"Vzz_1e21_V_per_m2": 9.89, "asymmetry": 0.37, "isotope": "79Br", "quadrupole_coupling_size_MHz": 73.8, "highest_NQR_line_MHz": 37.8}}}, "structure": {"cell": {"a": 4.339, "b": 14.549, "c": 16.06}, "sites": [["K", "8f", 0, 0.3617, 0.0572], ["Tl", "4c", 0, 0.1012, 0.25], ["Cu", "4c", 0, 0.8247, 0.25], ["Br", "4a", 0, 0, 0], ["Br", "4c", 0, 0.4136, 0.25], ["Br", "8f", 0, 0.2825, 0.6316]], "relaxed_in": "r²SCAN+rVV10", "starting_structure": "a calculated one from the Alexandria database"}, "ground_state": {"method": "r²SCAN+rVV10", "program": "dft", "energy_above_hull_meV_per_atom": 52, "magnetic_order": "none"}, "notes_on_the_results": {"notes": ["By Löwdin's projections, Cu's d orbitals hold 9.91 electrons, and dxy + dx²−y² − (dxz + dyz)/2 − dz² is −0.01, with z along the axis of Vzz. These counts move charge from anions to cations, so they compare only between sites with like neighbours, and to about 0.03 electron. A positive imbalance makes Vzz more positive, but uneven p orbitals, which aren't counted, often outweigh it.", "Where the asymmetry is near 1, Vzz's sign and axis say little."]}, "run_times": {"this_property": ["r²SCAN+rVV10 single point with electric field gradients (16 atoms, 80 k-points): 15 s on 16 vCPUs (Intel Xeon).", "r²SCAN+rVV10 single point (16 atoms, 80 k-points): 19 s on 16 vCPUs (Intel Xeon).", "Together these used 9.1 vCPU-minutes."]}}